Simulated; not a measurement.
{"formula": "Cu2MoO4", "space_group": "Fddd", "property": "dielectric response", "method": {"name": "r²SCAN perturbation theory, at 0 K", "program": "dft"}, "notes": ["Our six compounds of Cu had electronic permittivities 15 to 38% too high.", "The indices and the reflectance, at normal incidence, hold well below the gap and above the vibrations, and the polarisability is by Clausius and Mossotti's relation. A single permittivity is a mean over directions, and the single index and the reflectance follow from the mean electronic permittivity. The principal indices are listed lowest first, and the birefringence is their spread.", "Tensors have x along a and y in the plane of a and b, and a Born tensor is that of the atom at its site's listed position, with a row for each direction of the field.", "The listed frequencies are harmonic, at Γ and transverse, with each degenerate set given once. Stability away from Γ wasn't calculated.", "The remaining notes are on the crystal's structure and ground state.", "r²SCAN binds monovalent Cu in oxides too weakly against divalent Cu and the metal, by about 0.1 eV for each Cu atom in our test against measurement. So it makes Cu₂O unstable against CuO and Cu, though the real one is stable.", "r²SCAN puts Cu's and Ag's filled d levels too high, so such a compound's gap is typically 0.8 to 1.5 eV too narrow, and can close."], "caution": "Some of these results are doubtful; see the notes after them.", "structure": {"origin_choice": 2, "cell": {"a": 8.917, "b": 9.26, "c": 9.949}, "sites": [["Cu", "16g", 0.125, 0.125, 0.4927], ["Mo", "8a", 0.125, 0.125, 0.125], ["O", "32h", -0.0133, 0.267, 0.4833]], "relaxed_in": "r²SCAN", "starting_structure": "a calculated one from the Open Quantum Materials Database"}, "values": {"static_permittivity": 8.14, "electronic_permittivity": 5.67, "ionic_permittivity": 2.47, "refractive_index": 2.38, "principal_refractive_indices": [2.325, 2.39, 2.424], "birefringence": 0.099, "reflectance_below_the_gap": 0.167, "electronic_polarisability_Å3_per_formula_unit": 14.9, "static_permittivity_tensor": [[7.36, 0, 0], [0, 7.35, 0], [0, 0, 9.7]], "electronic_permittivity_tensor": [[5.71, 0, 0], [0, 5.88, 0], [0, 0, 5.41]], "born_charges_e": [{"site": "Cu", "mean": 0.85, "tensor": [[0.74, 0.13, 0], [0.14, 0.69, 0], [0, 0, 1.14]]}, {"site": "Mo", "mean": 4.25, "tensor": [[4.21, 0, 0], [0, 4.3, 0], [0, 0, 4.23]]}, {"site": "O", "mean": -1.49, "tensor": [[-1.42, 0.76, -0.93], [0.77, -1.42, 0.95], [-0.96, 0.97, -1.63]]}], "infrared_active_frequencies_cm-1": [47, 54, 115, 129, 135, 140, 238, 239, 398, 422, 422, 864, 890, 890], "permittivity_that_each_adds": [0.01, 0.01, 1.09, 0.23, 0.18, 0.0, 0.09, 0.08, 0.09, 0.02, 0.02, 0.25, 0.2, 0.2], "other_optical_frequencies_cm-1": [17, 22, 32, 33, 39, 61, 114, 115, 121, 124, 126, 229, 286, 300, 302, 346, 383, 416, 416, 435, 866, 874, 877, 921, 925], "highest_polar_longitudinal_frequency_cm-1": 936}, "ground_state": {"method": "r²SCAN", "program": "dft", "energy_above_hull_meV_per_atom": 52, "magnetic_order": "none"}, "notes_on_the_results": {"notes": ["The k-mesh may be coarse for the vibrations. It wasn't refined further, since a small error in their forces would change the static permittivity by under 4%.", "Of the 2.47 that the ions add to the mean permittivity, 1.09 comes from the vibration at 115 cm⁻¹ (kinetic energy 56% Cu, 23% Mo and 21% O), 0.25 from that at 864 cm⁻¹ (85% O and 15% Mo) and 0.23 from that at 129 cm⁻¹ (49% O, 34% Cu and 17% Mo). The polar vibrations' mean frequency, weighted by what each adds and taken over inverse squares, is 149 cm⁻¹. That leaves out those under 115 cm⁻¹, which together add only 0.01.", "The lowest optical vibration's kinetic energy is 70% Cu, 18% Mo and 12% O, and the highest one's 100% O.", "The lowest frequency is too near zero to tell whether the crystal would distort, since for such a vibration a real one under 20 cm⁻¹ can't be told from an imaginary one.", "The structure's symmetry forbids piezoelectricity.", "The remaining notes are on the crystal's structure and ground state.", "The crystal's relaxation moved far from the starting structure."], "on_the_method": {"known_error": "In our tests against measurements, in r²SCAN, electronic permittivities over 5, in transition metals' compounds, were typically 16% too high (12 crystals), and static ones under 20 in those compounds were 13% off (10, mostly measured at room temperature)."}}, "run_times": {"this_property": ["r²SCAN DFPT Γ-point phonons, permittivity and Born charges with their ground state (14 atoms, 75 k-points, further k-points of its own for the field's response): 2.5 min on 4 vCPUs (Intel Xeon 6975P-C)."]}}